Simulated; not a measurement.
{"material": "amorphous SiO₂/largely crystalline HfO₂ with an oxide layer of Tm, at 3.6×10¹⁴ cations/cm²", "family": "thinner and thicker dipole layers between amorphous silica and largely crystalline hafnia", "design": {"dopant": "Tm", "codopant": null, "share": 50, "cations": 4}, "added_cations_1e14_per_cm2": {"Tm": 3.63}, "method": "Learned potentials made this structure. NEP89 quenched the two films, and PET-MAD relaxed them, and then, with every mass set to 25 u, melted the middle of the stack at 5000 K, held it at 3200 K for 4.5 ps, cooled it to 1400 K in 9 ps and then to 100 K, and relaxed it. r²SCAN in our DFT code at 500 eV (PAW, Γ point, dipole correction) then relaxed it for up to 12 steps, towards 0.12 eV/Å. Atoms tagged 0 stayed where the potentials put them, and those tagged 2 moved as one body. The undoped stacks' and crystalline oxides' values were calculated beforehand in our DFT code, with the same PAW files. A threshold shift is the vacuum step of a blank, which is the same stack with a layer of HfO₂, less this stack's. The learned potential is poor for open 4f shells, so it melted Lu in place of Tm, and only the DFT relaxation tells the two apart. There Tm is trivalent, with its 4f electrons held in the core, so their levels are left out of the gap. The blank's layer has as many cations as this one. What HSE06 adds to the blank is taken from a blank with eight. No cell was tested for whether bonds still join the silica to the hafnia.", "check_against_measurements": "At this dose the method failed its check. With La, Al and Y, mean shifts from the blank were 0.165 V off, where predicting no shift gives 0.166, though the three came out in the measured order. From the stack with no layer, which wasn't the check's zero, they were 0.05 V off. The measured values were interpolated or scaled from other doses, and the other elements and quantities are unchecked at this one. No measured shift was compared for Tm.", "limits": "There is no silicon channel, gate metal or fixed charge, and the layer was put at the interface by hand. The potentials have no explicit long-range electrostatics. PET-MAD's energies favour large dipoles more than r²SCAN's do, so it probably exaggerates differences between layers. The slab's free faces can set its gap. The melt's height is fixed by an assumed volume for each oxide, which the added thickness mostly repeats.", "note": "This is one small glass. Its step scatters from glass to glass by 0.6 to 1.2 V, depending on the layer, so only the mean of many is a prediction. A state's shares are as our DFT code divides it among the atoms, and another division would give other shares.", "caution": "Some of these results are doubtful; see the notes after them.", "zero_of_the_shifts": "The blank only adds HfO₂ to HfO₂, which should shift nothing, yet its vacuum step lies 0.21 ± 0.05 V from that of the stack with no layer, for an unknown cause. So the zero of these shifts is unsure by about that much, and those from the blank were mostly more negative than the measured ones. This layer's mean shift is negative from the blank and positive from the stack with no layer, so the calculation doesn't show which way it moves a threshold.", "threshold_shift_of_all_cells_V": {"mean": -0.012, "standard_error": 0.068, "cells": 128, "mean_from_the_stack_with_no_layer": 0.201}, "r2SCAN": {"vacuum_step_hafnia_less_silica_eV": -1.578, "slab_gap_eV": 4.325, "highest_filled_state_shares": {"O": 0.95, "Si": 0.03, "Hf": 0.0, "Tm": 0.01}, "lowest_empty_state_shares": {"O": 0.4, "Si": 0.0, "Hf": 0.6, "Tm": 0.0}, "threshold_shift_V": 0.592, "largest_force_left_eV_per_angstrom": 0.075, "dopants": {"Tm": {"effective_coordination_number": 5.29, "oxygen_bond_angstrom": 2.215, "share_of_its_oxygens_on_Si": 0.5, "share_of_its_oxygens_on_Hf": 0.72}}, "Si_O_Si_bridges": 41, "oxygens_on_one_Si": 14, "O_O_bonds": 0}, "structure_from_the_learned_potentials": {"cell_angstrom": [10.5, 10.5, 28.0], "elements": "O O Si O O O O O O Si Si O Si Si Si O O O Si O O O Si O O O Si Si O O Si O O O Si O Si O O Si O O O O O Si O Si O Si Si O O Si Si Si O O O O O Si O O O O Si Si O O O O Hf Hf O Hf O O Hf O Hf O O Hf Hf O Hf O Hf O O O O O O Hf O O O O O Hf O Hf O O Hf Hf O O Hf O O O O O O O O O Hf O O O O Hf O O Hf Hf Hf O O Hf O Hf Hf O O O O O Hf O Tm O O O Tm O Tm Tm O O", "tags": "1000010001111101010001000001111010010001110111011001110010010001001010101112121211112221212222111111221111212121222121221211221211112222222211221111111111", "positions_angstrom": [[4.854, 4.344, 10.162], [2.27, 1.735, 8.505], [4.449, 5.534, 6.308], [8.019, 7.15, 5.315], [8.524, 3.012, 6.54], [0.426, 4.643, 10.62], [5.318, 6.712, 5.567], [0.569, 9.319, 8.755], [6.514, 10.289, 7.805], [2.935, 0.775, 9.674], [9.783, 8.384, 11.632], [6.027, 8.521, 9.985], [7.455, 10.264, 15.167], [0.381, 0.828, 11.521], [6.81, 8.898, 8.623], [6.58, 8.951, 14.702], [5.598, 1.404, 5.942], [8.338, 9.051, 9.217], [6.651, 0.181, 6.207], [6.735, 7.722, 7.513], [9.37, 0.597, 7.959], [1.878, 0.708, 10.91], [8.494, 4.187, 7.652], [1.124, 5.967, 8.431], [9.398, 8.479, 7.006], [2.342, 7.92, 7.284], [1.857, 1.486, 6.918], [9.708, 3.605, 10.329], [4.372, 1.091, 10.342], [2.928, 3.605, 12.002], [5.173, 1.028, 11.767], [7.057, 4.287, 8.353], [6.009, 2.326, 12.07], [2.818, 5.676, 6.214], [5.484, 4.293, 8.697], [1.207, 2.573, 15.288], [4.62, 2.615, 6.44], [8.17, 0.663, 5.771], [8.886, 5.684, 7.236], [6.558, 8.695, 11.531], [10.34, 8.308, 13.141], [6.441, 3.161, 17.684], [1.88, 10.378, 6.686], [10.063, 9.958, 11.215], [6.206, 10.234, 11.92], [1.084, 6.014, 10.102], [4.791, 5.529, 7.903], [3.712, 4.78, 11.256], [5.536, 7.837, 12.506], [1.972, 9.331, 7.919], [1.638, 6.504, 6.964], [8.388, 4.083, 11.07], [8.12, 8.223, 11.709], [5.441, 6.437, 13.328], [9.27, 1.555, 6.636], [6.573, 7.714, 5.893], [0.146, 7.282, 10.706], [0.367, 1.914, 6.359], [4.869, 4.063, 5.708], [4.045, 0.798, 12.954], [4.868, 2.918, 8.042], [9.285, 6.987, 6.354], [3.149, 9.836, 8.911], [4.861, 5.318, 12.33], [9.59, 3.572, 8.68], [6.321, 9.27, 5.421], [3.948, 5.283, 15.618], [9.541, 9.507, 8.262], [10.141, 2.119, 10.903], [3.066, 2.214, 6.12], [2.65, 5.924, 10.675], [0.346, 6.641, 5.962], [8.258, 9.818, 18.632], [6.377, 8.034, 16.615], [7.004, 8.175, 18.515], [3.159, 0.746, 21.148], [0.89, 0.101, 16.549], [8.409, 9.838, 20.669], [2.194, 1.818, 17.093], [6.658, 7.433, 22.682], [8.463, 6.487, 18.41], [6.42, 3.488, 14.848], [7.699, 9.71, 16.675], [2.52, 7.783, 16.245], [10.159, 5.994, 21.159], [3.155, 4.619, 22.632], [8.412, 3.329, 22.255], [9.74, 8.471, 18.478], [4.91, 8.58, 22.253], [7.113, 0.976, 18.957], [1.41, 7.11, 20.866], [4.908, 1.864, 20.862], [4.909, 7.112, 20.864], [3.157, 9.87, 22.616], [3.849, 3.815, 14.971], [8.321, 2.603, 18.339], [7.889, 6.721, 16.483], [4.264, 6.512, 14.532], [2.126, 8.148, 18.079], [10.337, 5.962, 19.047], [10.157, 7.432, 22.682], [3.159, 5.993, 21.159], [2.446, 9.142, 14.624], [9.878, 2.036, 14.826], [5.155, 5.523, 16.715], [6.259, 0.854, 15.245], [6.658, 5.996, 21.156], [5.046, 4.526, 18.564], [10.163, 2.179, 22.675], [8.693, 4.533, 17.677], [8.409, 8.583, 22.254], [2.486, 0.629, 18.663], [8.414, 4.588, 20.676], [1.413, 1.863, 20.857], [1.404, 9.835, 20.668], [3.302, 5.555, 19.028], [6.661, 9.875, 22.625], [3.875, 3.089, 17.588], [4.914, 9.836, 20.67], [10.164, 4.622, 22.633], [0.441, 9.354, 14.689], [3.159, 2.176, 22.682], [1.074, 3.247, 17.987], [8.972, 3.589, 14.103], [4.905, 4.586, 20.676], [4.908, 3.329, 22.257], [6.658, 5.687, 19.059], [6.66, 4.622, 22.627], [0.988, 9.717, 18.465], [5.275, 2.505, 16.042], [1.481, 5.039, 18.446], [0.536, 7.854, 15.847], [8.408, 7.112, 20.865], [10.161, 0.744, 21.149], [6.659, 2.182, 22.678], [1.409, 8.579, 22.253], [6.659, 0.747, 21.15], [3.162, 7.43, 22.685], [10.158, 9.873, 22.624], [8.41, 1.863, 20.862], [8.864, 2.068, 16.569], [8.924, 0.107, 14.552], [1.412, 3.328, 22.255], [1.409, 4.584, 20.674], [7.868, 4.729, 15.633], [6.85, 5.881, 13.856], [3.646, 1.236, 15.627], [0.603, 1.059, 13.174], [7.121, 3.908, 12.673], [2.535, 5.718, 16.369], [2.675, 2.357, 13.636], [4.458, 9.971, 14.599], [4.458, 8.582, 16.396], [9.893, 0.671, 18.982]]}, "structure_after_r2SCAN": {"cell_angstrom": [10.5, 10.5, 28.0], "elements": "O O Si O O O O O O Si Si O Si Si Si O O O Si O O O Si O O O Si Si O O Si O O O Si O Si O O Si O O O O O Si O Si O Si Si O O Si Si Si O O O O O Si O O O O Si Si O O O O Hf Hf O Hf O O Hf O Hf O O Hf Hf O Hf O Hf O O O O O O Hf O O O O O Hf O Hf O O Hf Hf O O Hf O O O O O O O O O Hf O O O O Hf O O Hf Hf Hf O O Hf O Hf Hf O O O O O Hf O Tm O O O Tm O Tm Tm O O", "tags": "1000010001111101010001000001111010010001110111011001110010010001001010101112121211112221212222111111221111212121222121221211221211112222222211221111111111", "positions_angstrom": [[4.857, 4.364, 10.15], [2.27, 1.735, 8.505], [4.449, 5.534, 6.308], [8.019, 7.15, 5.315], [8.524, 3.012, 6.54], [0.492, 4.669, 10.603], [5.318, 6.712, 5.567], [0.569, 9.319, 8.755], [6.514, 10.289, 7.805], [2.992, 0.789, 9.635], [9.843, 8.448, 11.63], [6.05, 8.517, 10.003], [7.724, 10.397, 14.982], [0.46, 0.875, 11.468], [6.81, 8.898, 8.623], [6.934, 9.068, 14.466], [5.598, 1.404, 5.942], [8.337, 9.056, 9.214], [6.651, 0.181, 6.207], [6.735, 7.722, 7.513], [9.37, 0.597, 7.959], [1.966, 0.742, 10.888], [8.494, 4.187, 7.652], [1.124, 5.967, 8.431], [9.398, 8.479, 7.006], [2.342, 7.92, 7.284], [1.857, 1.486, 6.918], [9.764, 3.648, 10.311], [4.465, 1.118, 10.211], [2.992, 3.723, 11.974], [5.319, 1.14, 11.599], [7.057, 4.287, 8.353], [6.203, 2.422, 11.795], [2.818, 5.676, 6.214], [5.484, 4.293, 8.697], [1.341, 2.695, 15.164], [4.62, 2.615, 6.44], [8.17, 0.663, 5.771], [8.886, 5.684, 7.236], [6.623, 8.768, 11.523], [10.452, 8.411, 13.116], [6.716, 3.311, 17.389], [1.88, 10.378, 6.686], [10.114, 10.018, 11.178], [6.324, 10.332, 11.835], [1.101, 6.062, 10.091], [4.791, 5.529, 7.903], [3.736, 4.894, 11.206], [5.532, 8.024, 12.555], [1.972, 9.331, 7.919], [1.638, 6.504, 6.964], [8.458, 4.192, 11.02], [8.172, 8.276, 11.72], [5.405, 6.572, 13.295], [9.27, 1.555, 6.636], [6.573, 7.714, 5.893], [0.161, 7.318, 10.696], [0.367, 1.914, 6.359], [4.869, 4.063, 5.708], [4.233, 0.947, 12.807], [4.868, 2.918, 8.042], [9.285, 6.987, 6.354], [3.149, 9.836, 8.911], [4.923, 5.501, 12.204], [9.59, 3.572, 8.68], [6.321, 9.27, 5.421], [4.008, 5.291, 15.505], [9.541, 9.507, 8.262], [10.193, 2.164, 10.884], [3.066, 2.214, 6.12], [2.672, 6.026, 10.643], [0.346, 6.641, 5.962], [8.538, 9.924, 18.426], [6.726, 8.141, 16.355], [7.301, 8.28, 18.275], [3.401, 0.872, 20.941], [1.125, 0.217, 16.402], [8.651, 9.964, 20.462], [2.385, 1.923, 16.934], [6.899, 7.559, 22.475], [8.698, 6.55, 18.238], [6.483, 3.466, 14.605], [8.065, 9.8, 16.452], [2.82, 7.863, 16.006], [10.4, 6.12, 20.952], [3.397, 4.746, 22.426], [8.654, 3.455, 22.048], [10.053, 8.629, 18.334], [5.152, 8.707, 22.046], [7.34, 1.08, 18.746], [1.652, 7.236, 20.66], [5.149, 1.991, 20.655], [5.151, 7.238, 20.657], [3.398, 9.996, 22.409], [3.936, 3.844, 14.846], [8.613, 2.652, 18.186], [8.137, 6.737, 16.309], [4.146, 6.559, 14.412], [2.537, 8.354, 17.841], [10.593, 6.106, 18.845], [10.399, 7.558, 22.475], [3.401, 6.119, 20.952], [2.697, 9.27, 14.429], [10.016, 2.228, 14.629], [5.3, 5.529, 16.491], [6.45, 0.886, 15.158], [6.9, 6.122, 20.949], [5.269, 4.611, 18.372], [10.404, 2.306, 22.468], [8.947, 4.597, 17.577], [8.651, 8.71, 22.047], [2.735, 0.769, 18.509], [8.656, 4.714, 20.469], [1.655, 1.99, 20.65], [1.646, 9.962, 20.462], [3.546, 5.657, 18.839], [6.903, 10.002, 22.418], [4.097, 3.151, 17.454], [5.156, 9.963, 20.463], [10.405, 4.748, 22.426], [0.709, 9.514, 14.575], [3.401, 2.302, 22.475], [1.272, 3.344, 17.844], [9.041, 3.777, 14.006], [5.146, 4.712, 20.469], [5.15, 3.455, 22.05], [6.873, 5.793, 18.849], [6.901, 4.749, 22.42], [1.288, 9.796, 18.276], [5.425, 2.528, 15.889], [1.711, 5.135, 18.263], [0.837, 8.007, 15.726], [8.649, 7.239, 20.658], [10.403, 0.871, 20.942], [6.901, 2.308, 22.471], [1.651, 8.706, 22.046], [6.901, 0.873, 20.943], [3.403, 7.556, 22.478], [10.4, 10.0, 22.417], [8.652, 1.99, 20.655], [9.053, 2.181, 16.374], [9.133, 0.319, 14.328], [1.653, 3.454, 22.048], [1.651, 4.71, 20.467], [7.868, 4.678, 15.645], [6.768, 6.015, 13.907], [3.812, 1.275, 15.463], [0.767, 1.124, 13.094], [7.118, 4.082, 12.569], [2.642, 5.767, 16.3], [2.789, 2.389, 13.539], [4.757, 10.024, 14.338], [4.802, 8.608, 16.085], [10.11, 0.859, 18.771]]}, "notes_on_the_results": {"known_limit": "Where our DFT code holds a lanthanide's 4f shell in the core, it uses pslibrary's PAW files with an added f projector. That projector was set by agreement with VASP, so a repeat in VASP isn't wholly independent. "}, "run_times": ["melt and quench of 2 cells with the learned potential PET-MAD, 64 runs (154 atoms): 1,906 to 5,126 s each on 4 vCPUs (AMD EPYC, Intel Xeon).", "r²SCAN relaxation in our DFT code, 128 runs (154 atoms): 114 to 823 s each on 16 vCPUs (AMD EPYC, Intel Xeon).", "HSE06 single point in our DFT code, 4 runs (154 atoms): 477 to 564 s each on 16 vCPUs (AMD EPYC)."]}